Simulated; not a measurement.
{"formula": "Zr3Rh2Cu", "space_group": "P4/mmm", "property": "plasma frequency and Fermi velocity", "method": {"name": "r²SCAN", "program": "The DFT code and BoltzTraP2 26.3.1", "known_error": "In our tests on 28 metals, its plasma frequencies missed the measured ones by 13% in the median and were mostly too high, most of all in the magnets Fe and FeSn, at 1.7 and 2.6 times the measured."}, "notes": ["BoltzTraP2 interpolated the bands from 1200 irreducible k-points. The sums over the Fermi surface are at 300 K, without spin–orbit coupling. The plasma frequency is Drude's, unscreened. All electrons are taken to have one mean free path λ, which isn't calculated. Correlations that make electrons heavier are left out."], "structure": {"cell": {"a": 3.304, "c": 9.629}, "sites": [["Zr", "1a", 0, 0, 0], ["Zr", "2g", 0, 0, 0.3339], ["Rh", "2h", 0.5, 0.5, 0.1663], ["Cu", "1d", 0.5, 0.5, 0.5]], "relaxed_in": "r²SCAN", "starting_structure": "a calculated one from the Alexandria database"}, "values": {"plasma_frequency_eV": 4.36, "rms_fermi_velocity_1e5_m_per_s": 4.03, "resistivity_times_mean_free_path_1e-16_ohm_m2": 11.7, "lowest_plasma_frequency_eV": 2.36, "highest_plasma_frequency_eV": 5.07, "resistivity_times_mean_free_path_along_best_axis_1e-16_ohm_m2": 8.61, "resistivity_times_mean_free_path_along_worst_axis_1e-16_ohm_m2": 43.4}, "ground_state": {"method": "r²SCAN", "program": "dft", "energy_above_hull_meV_per_atom": 63, "magnetic_order": "none"}, "notes_on_the_results": {"notes": ["The plasma frequency is 5.07 eV in the ab plane and 2.36 along c, with a root mean square of 4.36. On their own k-mesh, these sums have 0.78 states per eV and atom at the Fermi level.", "The resistivity times λ is 8.61 × 10⁻¹⁶ Ω m² in the ab plane and 43.4 along c, with a harmonic mean of 11.7."]}, "run_times": {"this_property": ["r²SCAN single point with band energies, 5 runs (6 atoms, 432 k-points): from 12 s (bands at 84 k-points) to 63 s (bands at 320 k-points) on 4 vCPUs (Intel Xeon), summing to 2.6 min.", "r²SCAN single point with band energies, 2 runs (6 atoms, 432 k-points): 6 s (bands at 462 k-points) and 46 s (bands at 1,200 k-points) on 16 vCPUs.", "BoltzTraP2, band interpolation and Boltzmann transport, 4 runs (6 atoms, 6 bands): from 6 s (84 irreducible k-points) to 10 s (1,200 irreducible k-points) on 4 vCPUs (AMD EPYC), summing to 30 s.", "Together these used 26 vCPU-minutes."]}}